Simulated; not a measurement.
{"formula": "HfZrAgAu", "space_group": "P4mm", "property": "plasma frequency and Fermi velocity", "method": {"name": "r²SCAN", "program": "The DFT code and BoltzTraP2 26.3.1", "known_error": "In our tests on 28 metals, its plasma frequencies missed the measured ones by 13% in the median and were mostly too high, most of all in the magnets Fe and FeSn, at 1.7 and 2.6 times the measured."}, "notes": ["BoltzTraP2 interpolated the bands from 243 irreducible k-points. The sums over the Fermi surface are at 300 K, without spin–orbit coupling. The plasma frequency is Drude's, unscreened. All electrons are taken to have one mean free path λ, which isn't calculated. Correlations that make electrons heavier are left out."], "values": {"plasma_frequency_eV": 4.23, "rms_fermi_velocity_1e5_m_per_s": 5.11, "resistivity_times_mean_free_path_1e-16_ohm_m2": 14.7, "lowest_plasma_frequency_eV": 3.86, "highest_plasma_frequency_eV": 4.41, "resistivity_times_mean_free_path_along_best_axis_1e-16_ohm_m2": 13.4, "resistivity_times_mean_free_path_along_worst_axis_1e-16_ohm_m2": 18.2}, "structure": {"cell": {"a": 3.481, "c": 6.474}, "sites": [["Hf", "1a", 0, 0, 0], ["Zr", "1b", 0.5, 0.5, 0.2927], ["Ag", "1a", 0, 0, 0.5352], ["Au", "1b", 0.5, 0.5, 0.7754]], "relaxed_in": "r²SCAN", "starting_structure": "a calculated one from the Alexandria database"}, "ground_state": {"method": "r²SCAN", "program": "dft", "energy_above_hull_meV_per_atom": 0, "magnetic_order": "none"}, "notes_on_the_results": {"notes": ["The plasma frequency is 4.41 eV in the ab plane and 3.86 along c, with a root mean square of 4.23. On their own k-mesh, these sums have 0.51 states per eV and atom at the Fermi level.", "The resistivity times λ is 13.4 × 10⁻¹⁶ Ω m² in the ab plane and 18.2 along c, with a harmonic mean of 14.7."]}, "run_times": {"this_property": ["r²SCAN single point with band energies, 3 runs (4 atoms, 512 k-points): from 15 s (bands at 105 k-points) to 24 s (bands at 320 k-points) on 4 vCPUs (AMD EPYC), summing to 61 s.", "BoltzTraP2, band interpolation and Boltzmann transport, 2 runs (4 atoms, 2 bands): 6 s (105 irreducible k-points) and 6 s (243 irreducible k-points) on 4 vCPUs (AMD EPYC).", "Together these used 4.9 vCPU-minutes."]}}